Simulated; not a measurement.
{"formula": "CaAu10Zn2", "space_group": "Fmmm", "property": "Mössbauer parameters", "of": {"nucleus": "197Au"}, "method": {"name": "r²SCAN", "program": "dft", "known_error": "Those of linear gold(I) were 11 to 38% too small, and those of square-planar gold(III) up to 1.9 mm/s off, most of all where the measured one is near zero."}, "notes": ["Spin–orbit coupling is left out, which can move the gradients at and beside Au. In our tests it moved some heavy elements' by next to nothing, and Bi's in Bi₂Se₃ by over half."], "caution": "Some of these results are doubtful; see the notes after them.", "values": {"sites": {"Au1": {"isomer_shift_mm_per_s": null, "quadrupole_splitting_mm_per_s": -2.02, "Vzz_1e21_V_per_m2": -18.4, "asymmetry": 0.46, "Vzz_axis": "at 23° to its shortest bond (to Au)"}, "Au2": {"isomer_shift_mm_per_s": null, "quadrupole_splitting_mm_per_s": -1.74, "Vzz_1e21_V_per_m2": -16.4, "asymmetry": 0.03, "Vzz_axis": "at 33° to its shortest bond (to Zn)"}, "Au3": {"isomer_shift_mm_per_s": null, "quadrupole_splitting_mm_per_s": 1.63, "Vzz_1e21_V_per_m2": 14.5, "asymmetry": 0.61, "Vzz_axis": "towards a neighbouring Au"}}}, "structure": {"cell": {"a": 5.482, "b": 13.308, "c": 13.083}, "sites": [["Ca", "4a", 0, 0, 0], ["Au", "8e", 0.25, 0.25, 0], ["Au", "16m", 0, 0.1046, 0.3881], ["Au", "16m", 0, 0.1622, 0.1757], ["Zn", "8d", 0.25, 0, 0.25]], "relaxed_in": "r²SCAN", "starting_structure": "a calculated one from the Alexandria database"}, "ground_state": {"method": "r²SCAN", "program": "dft", "energy_above_hull_meV_per_atom": 22, "magnetic_order": "none"}, "notes_on_the_results": {"notes": ["The parameters are for atoms at rest. Velocities are for the γ ray of 77.3 keV. The splitting has the sign of eQVzz, for the ground level's tabulated quadrupole moment Q of +547 mb (Stone, IAEA, INDC(NDS)-0833, 2021). A site's number counts its element's sites in the structure's order.", "At Au1 the isomer shift comes out as +0.52 mm/s.", "At Au2 the isomer shift comes out as +1.07 mm/s.", "At Au3 the isomer shift comes out as +1.23 mm/s.", "At Au3, a coarser mesh of k-points changes the quadrupole splitting by 0.09 mm/s.", "By Löwdin's projections in the DFT code, Au1's d orbitals hold 9.75 electrons, and dxy + dx²−y² − (dxz + dyz)/2 − dz² is +0.03, with z along the axis of Vzz; Au2's d orbitals hold 9.76 electrons, and dxy + dx²−y² − (dxz + dyz)/2 − dz² is +0.03, with z along the axis of Vzz; Au3's d orbitals hold 9.80 electrons, and dxy + dx²−y² − (dxz + dyz)/2 − dz² is 0.00, with z along the axis of Vzz. These counts move charge from anions to cations, so they compare only between sites with like neighbours, and to about 0.03 electron. A positive imbalance makes Vzz more positive, but uneven p orbitals, which aren't counted, often outweigh it.", "The isomer shift is against a source in Pt, from the density at the nucleus by a straight line that is fitted to the measured shifts of 12 sites. It misses those by nearly a fifth of their range, so the shift isn't given as a value."]}, "run_times": {"this_property": ["r²SCAN single point with electric field gradients (13 atoms, 864 k-points): 2.4 min on 4 vCPUs (Intel Xeon).", "r²SCAN single point with electric field gradients on a coarser k-mesh as a check (13 atoms, 384 k-points): 70 s on 4 vCPUs (Intel Xeon).", "r²SCAN single point (13 atoms, 384 k-points): 21 s on 16 vCPUs (AMD EPYC).", "Together these used 20 vCPU-minutes."]}}